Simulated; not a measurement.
{"formula": "Ba4RhCu", "space_group": "P2/m", "property": "Bader charges", "method": {"name": "r²SCAN+rVV10, with Bader's analysis of the density", "program": "our DFT code", "known_error": "In our tests on over 100 crystals, our DFT code's and VASP's mean charges of an element differed by 0.01 e in the median, and by about 0.3 e at most, in perchlorates, where our DFT code's match a calculation with all the electrons."}, "notes": ["Sites are numbered by element in the order of the structure's list, and are given only where an element's atoms differ by 0.05 e or more.", "A Bader charge is not an oxidation state: in a salt it's usually smaller, and in an alloy it also counts how the atoms share the space.", "Our own script averages the atoms' charges, and gives any maximum of the density on a bond between two like atoms of a non-metal or metalloid to those atoms.", "Electrons between the atoms, as in an electride, count as an atom's unless the density has a maximum there."], "structure": {"cell": {"a": 7.692, "b": 4.55, "c": 7.908, "beta": 109.69}, "sites": [["Ba", "2m", 0.23, 0, 0.7599], ["Ba", "2n", 0.2323, 0.5, 0.2294], ["Rh", "1a", 0, 0, 0], ["Cu", "1f", 0, 0.5, 0.5]], "relaxed_in": "r²SCAN+rVV10", "starting_structure": "a calculated one from the Alexandria database"}, "values": {"mean_charges_e": {"Ba": 0.78, "Rh": -1.81, "Cu": -1.28}, "charges_of_unlike_sites_e": {"Ba1": 0.75, "Ba2": 0.82}, "mean_basin_volumes_Å3": {"Ba": 44.5, "Rh": 41.0, "Cu": 40.1}, "electrons_outside_the_atoms_per_formula_unit": 0.04}, "ground_state": {"method": "r²SCAN+rVV10", "program": "our DFT code", "energy_above_hull_meV_per_atom": 73, "magnetic_order": "none"}, "notes_on_the_results": {"notes": ["The density has maxima away from the nuclei, whose 0.04 electrons per formula unit belong to no atom."]}, "run_times": {"this_property": ["Our DFT code, r²SCAN+rVV10 single point with Bader charges (6 atoms, 336 k-points): 16 s on 16 vCPUs (AMD EPYC)."]}}